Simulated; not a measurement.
{"formula": "Pd4Pt3Cu2", "space_group": "C2/m", "property": "plasma frequency and Fermi velocity", "method": {"name": "r²SCAN", "program": "The DFT code and BoltzTraP2 26.3.1", "known_error": "In our tests on 28 metals, its plasma frequencies missed the measured ones by 13% in the median and were mostly too high, most of all in the magnets Fe and FeSn, at 1.7 and 2.6 times the measured."}, "notes": ["BoltzTraP2 interpolated the bands from 9695 irreducible k-points. The sums over the Fermi surface are at 300 K, without spin–orbit coupling. The plasma frequency is Drude's, unscreened. All electrons are taken to have one mean free path λ, which isn't calculated. Correlations that make electrons heavier are left out."], "values": {"plasma_frequency_eV": 4.71, "rms_fermi_velocity_1e5_m_per_s": 3.04, "resistivity_times_mean_free_path_1e-16_ohm_m2": 7.95, "lowest_plasma_frequency_eV": 3.46, "highest_plasma_frequency_eV": 5.85, "resistivity_times_mean_free_path_along_best_axis_1e-16_ohm_m2": 5.66, "resistivity_times_mean_free_path_along_worst_axis_1e-16_ohm_m2": 12.1}, "structure": {"cell": {"a": 13.57, "b": 2.716, "c": 9.34, "beta": 131.06}, "sites": [["Pd", "4i", 0.0487, 0, 0.7612], ["Pd", "4i", 0.333, 0, 0.6693], ["Pt", "2a", 0, 0, 0], ["Pt", "4i", 0.372, 0, 0.408], ["Cu", "4i", 0.2932, 0, 0.9189]], "relaxed_in": "r²SCAN", "starting_structure": "a calculated one from the Alexandria database"}, "ground_state": {"method": "r²SCAN", "program": "dft", "energy_above_hull_meV_per_atom": 58, "magnetic_order": "none"}, "notes_on_the_results": {"notes": ["The plasma frequency is 5.85 eV along b, 4.50 at 3° from the normal to the ab plane and 3.46 at 3° from a, with a root mean square of 4.71. On their own k-mesh, these sums have 1.32 states per eV and atom at the Fermi level.", "The resistivity times λ is 5.66 × 10⁻¹⁶ Ω m² along b, 8.47 at 5° from the normal to the ab plane and 12.1 at 5° from a, with a harmonic mean of 7.95.", "The remaining notes are on the crystal's structure and ground state.", "Another structure of this formula, one from Alexandria in space group C2/m too but with its atoms arranged differently, lies 44 meV per atom below the crystal."]}, "run_times": {"this_property": ["r²SCAN single point with band energies, 24 runs (9 atoms, 375 k-points): from 18 s (bands at 581 k-points) to 48 s (bands at 808 k-points) on 16 vCPUs (Intel Xeon), summing to 12 min.", "BoltzTraP2, band interpolation and Boltzmann transport, 3 runs (9 atoms): from 14 s (14 bands, 169 irreducible k-points) to 19 s (15 bands, 1,161 irreducible k-points) on 4 vCPUs (AMD EPYC), summing to 51 s.", "BoltzTraP2, band interpolation and Boltzmann transport, 2 runs (9 atoms, 15 bands): 44 s (3,249 irreducible k-points) and 4.0 min (9,695 irreducible k-points) on 32 vCPUs (AMD EPYC).", "Together these used 5.9 vCPU-hours."]}}